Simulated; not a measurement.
{"formula": "Ba2YNpS6", "space_group": "P2_1/c", "property": "band gap", "method": {"name": "HSE06, without phonons or spin–orbit coupling", "program": "dft", "known_error": "We have no test on such magnets, and in our tests on four magnetic dioxides of actinides HSE06 missed the measured gap by 0.3 eV on average."}, "notes": ["Whether the gap is direct is judged in the zone of the magnetic cell, which is twice as large as the crystal's primitive cell and folds its bands.", "Spin–orbit coupling, which is left out, splits a partly filled f shell, and may change this gap markedly.", "The remaining notes are on the crystal's structure and ground state.", "A partly filled 5f shell has several states in r²SCAN, and a calculation can end in one that is up to 0.1 eV per atom above the lowest, with another gap and another ranking of the magnetic orders.", "The ground state's moments on neptunium are the spins alone, without the orbital moments that spin–orbit coupling brings. The real moments on neptunium, and their order, may be quite different, or they may vanish.", "r²SCAN puts the filled 5f levels of neptunium too high and the empty ones too low, so the real gap may be much wider than r²SCAN's.", "r²SCAN+rVV10 can choose the wrong magnetic order, or give one to a crystal that really has none."], "structure": {"cell": {"a": 7.124, "b": 7.414, "c": 12.494, "beta": 124.72}, "sites": [["Ba", "4e", 0.2665, 0.0625, 0.7496], ["Y", "2a", 0, 0, 0], ["Np", "2d", 0.5, 0, 0.5], ["S", "4e", 0.1723, 0.0157, 0.2549], ["S", "4e", 0.2473, 0.6976, 0.0415], ["S", "4e", 0.349, 0.2072, 0.0439]], "relaxed_in": "r²SCAN+rVV10", "starting_structure": "a calculated one from the Alexandria database"}, "values": {"band_gap_eV": 1.74, "gap_type": "indirect", "least_direct_gap_eV": 1.79, "band_gap_with_spin_orbit_eV": null}, "ground_state": {"method": "r²SCAN+rVV10", "program": "dft", "energy_above_hull_meV_per_atom": 52, "band_gap_eV": 0.78, "band_gap_with_spin_orbit_eV": 0.71, "magnetic_order": "antiferromagnetic"}, "notes_on_the_results": {"notes": ["HSE06 with spin–orbit coupling isn't set up here for magnets. The change that the coupling makes in r²SCAN+rVV10 would leave a gap of 1.67 eV, but what it does to this partly filled shell there needn't hold in HSE06."]}, "run_times": {"this_property": ["HSE06 single point with band energies, with its SCF unconverged, 2 runs (40 atoms, 6 k-points, bands at 7 k-points, spin-polarised): 5.0 to 5.3 min each on 32 vCPUs (Intel Xeon).", "PBEsol+U single point, 2 runs (40 atoms, 4 k-points, spin-polarised): 1.8 to 11 min each on 4 vCPUs (Intel Xeon).", "PBEsol+U search for the lowest filling of the orbitals (40 atoms, 4 k-points, spin-polarised, light settings): 5.9 min on 16 vCPUs (Intel Xeon).", "HSE06 single point with band energies (40 atoms, 6 k-points, bands at 7 k-points, spin-polarised): 46 min on 32 vCPUs (Intel Xeon).", "Together these used 33 vCPU-hours."]}}